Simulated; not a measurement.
{"material": "amorphous Hf₇₉Al₂₁ oxide", "family": "amorphous high-κ oxides", "design": {"base": "Hf", "second": "Al", "second_percent": 21, "third": null, "third_percent": 0, "fourth": null, "fourth_percent": 0, "nitrogen": 0}, "nominal_atomic_percent": {"Al": 7.25, "Hf": 27.29, "O": 65.46}, "method": "The learned potential PET-MAD-S 1.6 cooled 6 melts of about 100 atoms (starting temperature 4300 to 4500 K) at 94 to 98 K/ps, with its pressure corrected to DFT's, to 45% of their starting temperature, and then to 300 K in a few ps. r²SCAN+rVV10 then relaxed each glass's atoms and volume at 0 K. Springs kept the hot anions from pairing. So fast a quench leaves more disorder than a real glass has, and the composition may really crystallise or unmix. VASP then calculated the cells in r²SCAN+rVV10 at one k-point, without spin. A cell counts as relaxed if no force is over 0.15 eV/Å. A learned potential proposes how the ions follow a strain or a field, and directions in which it slides are pinned. That can leave one cell's modulus a fifth too high. The moduli are Voigt's averages, an upper bound. Neighbours are counted within 1.32 times the cation's usual distance to its three nearest anions, and their means are over the cations. The mean bond length averages each kind of bond's median. The formation energy is from the elements' crystals and molecules, whose runs had their own cutoff and k-meshes, with no correction. The electrons' responses are plain r²SCAN's. The spectrum is of independent electrons on a finer mesh, with the empty bands raised by HSE06's shift. Tauc's line is fitted where α is 30,000 to 200,000 per cm, and no gap is given where it ends well below the cells' lowest transitions. The index is at 633 nm, from ε∞ in a finite field, with that spectrum's dispersion.", "check_against_measurements": {"summary": "Against measurements on dense films and bulk glasses of oxides and oxynitrides, this method's mean error, and its root-mean-square error in a change, were: density 1% low and 5% (45 cases); Young's modulus 18% low and 21% (29 cases); index 1% high and 3% (34 cases); dielectric constant κ 3% low and 37% (76 cases); Tauc gap 13% low and 23% (31 cases, and 1 with no value). Over amorphous materials of all sorts, they were 1% high and 2% for 50 bond lengths, and 1% high and 13% for 53 coordination numbers. No formation energy or thermal conductivity was compared.", "properties": {"density": {"bar": "met", "least_change_taken_as_resolved": "12%"}, "Young's modulus": {"bar": "missed, with an error in a change of 21% (23% among films), against a bar of 11% and 64% for predicting no change", "least_change_taken_as_resolved": "26%"}, "refractive index": {"bar": "missed, with an error in a change of 4.1% among films, against a bar of 3.5% and 19% for predicting no change", "least_change_taken_as_resolved": "7%"}, "dielectric constant κ": {"bar": "missed, with an error in a change of 37% (45% among films), against a bar of 15% and 90% for predicting no change", "least_change_taken_as_resolved": "57%"}, "Tauc gap": {"bar": "missed, with an error in a change of 23%, against a bar of 9% and 39% for predicting no change", "least_change_taken_as_resolved": "26%"}, "mean bond length": {"bar": "missed, with an error in a change of 2.7% among films, against a bar of 2% and 22% for predicting no change", "least_change_taken_as_resolved": "4%"}, "mean coordination number": {"bar": "missed, with an error in a change of 13% (15% among films), against a bar of 10% and 69% for predicting no change", "least_change_taken_as_resolved": "17%"}}}, "density_g_per_cm3": {"mean": 8.353, "standard_error": 0.123, "cells": 6}, "youngs_modulus_gpa": {"mean": 150.412, "standard_error": 3.133, "cells": 5}, "refractive_index": {"mean": 2.021, "standard_error": 0.016, "cells": 4}, "static_dielectric_constant": {"mean": 16.111, "standard_error": 0.649, "cells": 4}, "tauc_gap_ev": {"mean": 5.567, "standard_error": 0.047, "cells": 4}, "mean_coordination": {"mean": 6.019, "standard_error": 0.03, "cells": 6}, "mean_bond_length_angstrom": {"mean": 2.061, "standard_error": 0.005, "cells": 6}, "formation_energy_ev_per_atom": {"mean": -3.619, "standard_error": 0.007, "cells": 6}, "reuss_lower_bound_on_youngs_modulus_gpa": 139.621, "neighbours": {"Al": {"O": {"number": 4.773, "median_distance_angstrom": 1.83}}, "Hf": {"O": {"number": 6.356, "median_distance_angstrom": 2.108}}, "O": {"Al": {"number": 0.536, "median_distance_angstrom": 1.83}, "Hf": {"number": 2.643, "median_distance_angstrom": 2.108}}}, "spectrum": {"note": "Near and below the gap it includes the defect states that so fast a quench leaves.", "photon_energy_ev": [4.6, 5.1, 5.6, 6.1, 6.6, 7.1, 7.6, 8.1, 8.6], "epsilon_2": [0.0, 0.0, 0.042, 0.332, 1.116, 2.349, 3.749, 4.612, 4.914]}, "notes_on_the_results": {"remarks": ["Cell 4 gave no elastic constants. They came out unstable, which this method's noise can cause.", "HSE06's highest filled and lowest empty levels at Γ, which may be a defect's, lie 5.58, 5.33, 5.32, 5.35 eV apart in the cells. It puts the six levels on each side of the gap 1.12 eV further apart, on average, than r²SCAN does.", "Tauc's line is fitted to the cells' mean r²SCAN spectrum of independent electrons, raised by that much, where α is 30,000 to 200,000 cm⁻¹. α first reaches 10,000 cm⁻¹ at 5.75 eV and 100,000 cm⁻¹ at 6.45 eV.", "The cells' own indices are 1.975, 2.030, 2.032, 2.046, and those cells' mean density is 8.442 g/cm³."]}, "run_times": ["melt and quench on the learned potential PET-MAD-S 1.6 (with VASP's single points, to correct its pressure), 5 runs (96 to 104 atoms): 5,261 to 7,841 s each on 4 vCPUs (AMD EPYC).", "r²SCAN+rVV10 relaxation in VASP, 6 runs (96 to 104 atoms): 256 to 1,187 s each on 16 vCPUs (AMD EPYC, Intel Xeon).", "r²SCAN response to a field in VASP, 4 runs (96 to 101 atoms): 725 to 1,864 s each on 16 vCPUs (AMD EPYC, Intel Xeon).", "r²SCAN+rVV10 force constants in VASP, 4 runs (96 to 101 atoms): 453 to 807 s each on 16 vCPUs (AMD EPYC, Intel Xeon).", "r²SCAN+rVV10 elastic constants in VASP, 5 runs (96 to 104 atoms): 769 to 1,351 s each on 16 vCPUs (AMD EPYC, Intel Xeon).", "HSE06 levels in VASP, 4 runs (96 to 101 atoms): 159 to 377 s each on 16 vCPUs (AMD EPYC, Intel Xeon).", "r²SCAN optical spectrum in VASP, 4 runs (96 to 101 atoms): 460 to 666 s each on 16 vCPUs (Intel Xeon).", "melt and quench on the learned potential PET-MAD-S 1.6 (96 atoms): 6,806 s on 4 vCPUs (AMD EPYC).", "r²SCAN+rVV10 elastic constants in VASP, with no result: 979 s on 16 vCPUs (AMD EPYC)."]}